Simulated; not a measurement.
{"formula": "NiO", "space_group": "Fm-3m", "property": "the optical frequencies, with the atoms that move in each", "method": {"name": "lattice dynamics at Γ, starting from the crystal as relaxed in r²SCAN", "program": "our DFT code", "run_in": "r²SCAN", "as_run": ["Our DFT code calculated the vibrations at Γ from displacements in r²SCAN, for the relaxed crystal, in its magnetic order and averaged over that order's domains."], "in_general": "The harmonic frequencies at the zone centre of the primitive cell are calculated in the ground state's own method and magnetic order, for a metal or an insulator. They leave out the longitudinal shift, anharmonicity and the rest of the zone, so they can't show that a crystal is stable. Against 15 or more crystals' measurements, r²SCAN's and HSE06's highest frequency was typically 2 or 3% off, more if soft. Our DFT code gives the force constants, or VASP the forces on displaced atoms, from which our own scripts take them. The scripts impose the crystal's symmetry and the acoustic sum rule, and find the modes."}, "notes": ["Our DFT code calculated the vibrations at Γ from displacements in r²SCAN, for the relaxed crystal, in its magnetic order and averaged over that order's domains."], "values": {"lowest_optical_vibration_at_Γ_in_cm⁻¹": 385, "highest_vibration_at_Γ_without_the_longitudinal_shift_in_cm⁻¹": 385}, "structure": {"cell": {"a": 4.163}, "sites": [["Ni", "4a", 0, 0, 0], ["O", "4b", 0.5, 0.5, 0.5]], "relaxed_in": "r²SCAN", "starting_structure": "a measured one from the Crystallography Open Database"}, "notes_on_the_results": {"notes": ["Optical vibrations at Γ in cm⁻¹: 385 (×3). Its kinetic energy is 79% O and 21% Ni. In a polar crystal these are the transverse frequencies.", "Each element's frequency in cm⁻¹, if one of its atoms moved in every primitive cell, all in step, with the other atoms held, as a root mean square over sites and directions: Ni 178 and O 342. That leaves out the forces between an atom and its own copies, the nearest 2.9 Å away, so an atom that moved alone could be far faster. The root mean square of all the frequencies at Γ, with the three acoustic ones as zero, is 272 cm⁻¹."]}, "run_times": {"this_calculation": ["Our DFT code, r²SCAN finite-difference Γ-point phonons with their ground state (4 atoms, 500 k-points, spin-polarised): 54 s on 16 vCPUs (Intel Xeon)."]}}